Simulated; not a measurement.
{"material": "amorphous Hf₀.₈Sc₀.₂O₁.₃₈N₀.₃₅ on GaN", "family": "amorphous insulators on GaN and silicon carbide", "design": {"channel": "GaN", "host": "Hf", "guest": "Sc", "share": 0.2, "nitrogen": 0.2}, "what": "one cell of amorphous Hf₀.₈Sc₀.₂O₁.₃₈N₀.₃₅", "formula": "Hf32Sc8N14O55", "method": "Quenched from the melt with the learned potential PET-MAD, which also gave the vibrations, and relaxed with its cell in r²SCAN (our DFT code). The gap with vibrations is from one snapshot, so its difference from the gap at rest is noisy. A gap is at Γ. It passes over one filled level for every 20 anions, and up to as many empty ones that are spread over fewer than ten atoms. The optical permittivity is from r²SCAN in VASP.", "check_against_measurements": {"summary": "Barriers for holes were compared with 18 photoemission values from three groups, mostly of simple oxides on GaN. A change of insulator within one group's values was 0.63 eV off, against 1.03 eV for predicting no change, but among the metal oxides alone it was hardly better than predicting no change. Barriers for electrons failed the same check (1.6 eV off, no better than no change), and oxynitrides, the interface's own dipole and the other properties are unchecked.", "properties": {"barrier for holes": {"bar": "missed, with an error in a change of 0.63 eV, where 0.5 was allowed and predicting no change gives 1.03", "least_change_taken_as_resolved": "0.65 eV"}}, "failed": {"barrier for electrons": "an error in a change of 1.63 eV, against a bar of 0.50 and 1.60 for predicting no change"}}, "known_limit": "Against 12 measured cases on GaN and SiC, ten of this method's conduction edges were within about 0.8 eV, as often high as low. MgO's was about 3 eV too low, and that of an oxide of Al and Ti 1.5 eV too high. So a change in the barrier for electrons between insulators was no better than predicting none.", "caveats": ["By our own rule, a cell is partly crystallised if its cations' strongest Bragg peak is over half a perfect crystal's. Glassy ones have 0.15 to 0.4 of it, and some lie between.", "The hybrid's gaps of these glasses can miss those of real films by about 2 eV either way. Silica's is 9.9 eV against a measured 8.9 (Afanas'ev and Stesmans, 2000), and MgO's barriers on GaN are 2.3 eV for holes and 0.1 for electrons, against a measured 1.2 and 2.8 (Supardan and colleagues, 2019)."], "quench_ps": 13.8, "partly_crystallised": false, "density_g_cm3": 8.107, "optical_permittivity_zz": 4.668, "gap_ev": {"r2scan": 3.281, "hse06": 4.165, "dielectric_dependent_pbe0": 4.62, "dielectric_dependent_pbe0_with_vibrations": 4.512}, "cations": {"Hf": {"anions_around": 5.906, "median_bond_angstrom": 2.099}, "Sc": {"anions_around": 5.875, "median_bond_angstrom": 2.143}}, "largest_force_left_ev_angstrom": 0.056, "structure_from_learned_potential": {"lattice_angstrom": [[11.411, 0.0, 0.0], [0.0, 11.411, 0.0], [0.0, 0.0, 11.411]], "sites_fractional": [["O", 0.2116, 0.0052, 0.4676], ["O", 0.8048, 0.3027, 0.2038], ["O", 0.352, 0.9409, 0.1858], ["O", 0.5394, 0.5969, 0.1869], ["N", 0.0649, 0.1113, 0.143], ["O", 0.9917, 0.749, 0.4229], ["Sc", 0.5188, 0.9347, 0.7508], ["Sc", 0.2602, 0.8013, 0.9033], ["Hf", 0.7394, 0.9274, 0.0027], ["O", 0.7801, 0.1642, 0.6421], ["Hf", 0.5703, 0.4494, 0.8875], ["O", 0.3779, 0.9287, 0.8721], ["N", 0.9111, 0.9667, 0.9452], ["Hf", 0.4277, 0.2622, 0.0277], ["Hf", 0.1123, 0.2846, 0.7617], ["O", 0.6324, 0.3759, 0.3724], ["Hf", 0.2475, 0.7977, 0.1821], ["Sc", 0.1689, 0.1562, 0.5464], ["N", 0.7291, 0.7425, 0.0018], ["O", 0.0048, 0.3987, 0.9925], ["Hf", 0.644, 0.1091, 0.5516], ["Hf", 0.7754, 0.9503, 0.2936], ["Hf", 0.9335, 0.1803, 0.2552], ["O", 0.5644, 0.1233, 0.7208], ["N", 0.3079, 0.6686, 0.2917], ["N", 0.5426, 0.219, 0.1652], ["Hf", 0.0621, 0.9126, 0.4374], ["O", 0.421, 0.4236, 0.2988], ["O", 0.2822, 0.216, 0.1235], ["N", 0.4201, 0.4429, 0.9971], ["Hf", 0.1929, 0.5587, 0.6796], ["O", 0.1512, 0.8577, 0.0388], ["O", 0.1111, 0.623, 0.9632], ["O", 0.3218, 0.5633, 0.57], ["Sc", 0.9322, 0.7284, 0.6155], ["O", 0.9872, 0.901, 0.5981], ["Hf", 0.2673, 0.5325, 0.9312], ["N", 0.1923, 0.4341, 0.8055], ["O", 0.7369, 0.5762, 0.2993], ["Hf", 0.8924, 0.6817, 0.293], ["N", 0.2703, 0.2146, 0.6779], ["O", 0.8902, 0.8472, 0.1914], ["O", 0.8145, 0.2526, 0.9432], ["Hf", 0.705, 0.2158, 0.0794], ["Hf", 0.9916, 0.9573, 0.7759], ["Hf", 0.7238, 0.5253, 0.6589], ["Hf", 0.7039, 0.6052, 0.106], ["O", 0.3888, 0.1796, 0.8732], ["O", 0.2127, 0.4632, 0.1051], ["O", 0.8846, 0.6, 0.1324], ["Hf", 0.0495, 0.5423, 0.0961], ["N", 0.7109, 0.4745, 0.9945], ["Hf", 0.1614, 0.6419, 0.3979], ["Hf", 0.4482, 0.6212, 0.6746], ["O", 0.601, 0.6069, 0.7833], ["O", 0.6414, 0.9272, 0.1732], ["O", 0.6662, 0.08, 0.9637], ["O", 0.3966, 0.1179, 0.3348], ["O", 0.1484, 0.1825, 0.9031], ["O", 0.0794, 0.3198, 0.5715], ["O", 0.0595, 0.1077, 0.6882], ["O", 0.4677, 0.4238, 0.7282], ["Hf", 0.0763, 0.3622, 0.3899], ["Hf", 0.1218, 0.2626, 0.0664], ["O", 0.9305, 0.0213, 0.3629], ["O", 0.802, 0.4317, 0.5365], ["O", 0.2076, 0.7876, 0.4938], ["O", 0.8115, 0.0804, 0.1607], ["O", 0.753, 0.7085, 0.6143], ["Sc", 0.8952, 0.289, 0.5921], ["O", 0.5832, 0.2771, 0.9311], ["Hf", 0.01, 0.9457, 0.092], ["Sc", 0.5629, 0.5366, 0.3562], ["O", 0.9553, 0.5153, 0.3562], ["O", 0.0601, 0.6124, 0.588], ["Sc", 0.706, 0.1918, 0.8187], ["O", 0.7016, 0.3759, 0.765], ["O", 0.1551, 0.9208, 0.8116], ["O", 0.911, 0.7976, 0.7773], ["O", 0.1577, 0.2051, 0.3707], ["Hf", 0.7555, 0.7229, 0.8292], ["O", 0.3651, 0.0032, 0.6568], ["N", 0.9103, 0.2698, 0.4114], ["Hf", 0.2725, 0.0639, 0.8026], ["N", 0.4851, 0.8708, 0.4056], ["Hf", 0.4994, 0.9837, 0.2719], ["O", 0.654, 0.066, 0.375], ["O", 0.3207, 0.6868, 0.05], ["O", 0.1332, 0.9132, 0.2667], ["O", 0.942, 0.3269, 0.759], ["O", 0.0828, 0.6699, 0.2303], ["Hf", 0.3678, 0.5482, 0.1764], ["Hf", 0.4392, 0.255, 0.6934], ["Hf", 0.4939, 0.2692, 0.3297], ["Hf", 0.8572, 0.4206, 0.8887], ["O", 0.7535, 0.7983, 0.3803], ["Hf", 0.6158, 0.7896, 0.514], ["N", 0.8453, 0.5669, 0.7775], ["O", 0.6695, 0.8861, 0.8337], ["O", 0.0402, 0.3337, 0.2134], ["O", 0.5741, 0.6, 0.5254], ["O", 0.6451, 0.9434, 0.5956], ["Sc", 0.2311, 0.0832, 0.2587], ["Hf", 0.808, 0.4066, 0.3536], ["O", 0.1984, 0.4768, 0.3968], ["N", 0.4708, 0.7918, 0.6358], ["Hf", 0.3508, 0.8847, 0.5255], ["N", 0.3037, 0.6529, 0.7938], ["O", 0.5105, 0.2301, 0.5248]]}, "structure_after_r2scan": {"lattice_angstrom": [[11.642, 0.346, 0.174], [0.346, 11.225, 0.246], [0.174, 0.246, 11.221]], "sites_fractional": [["O", 0.205, 0.0099, 0.4484], ["O", 0.7936, 0.3151, 0.2185], ["O", 0.3689, 0.9618, 0.1803], ["O", 0.535, 0.5782, 0.1871], ["N", 0.0752, 0.1135, 0.1565], ["O", 0.9982, 0.7471, 0.4219], ["Sc", 0.5124, 0.9265, 0.7522], ["Sc", 0.2385, 0.7856, 0.8815], ["Hf", 0.7466, 0.9189, 0.01], ["O", 0.7817, 0.1411, 0.6539], ["Hf", 0.5741, 0.4459, 0.8926], ["O", 0.365, 0.9116, 0.8709], ["N", 0.9158, 0.9723, 0.9476], ["Hf", 0.4328, 0.2481, 0.0291], ["Hf", 0.1067, 0.2949, 0.7607], ["O", 0.6068, 0.3963, 0.377], ["Hf", 0.2849, 0.8158, 0.1533], ["Sc", 0.1713, 0.1627, 0.5423], ["N", 0.7254, 0.7315, 0.007], ["O", 0.0127, 0.3971, 0.9744], ["Hf", 0.6442, 0.108, 0.5625], ["Hf", 0.7846, 0.9608, 0.2966], ["Hf", 0.9344, 0.1955, 0.2562], ["O", 0.5612, 0.1226, 0.7283], ["N", 0.3219, 0.6689, 0.268], ["N", 0.5427, 0.2103, 0.1733], ["Hf", 0.0638, 0.912, 0.4336], ["O", 0.3935, 0.4185, 0.2977], ["O", 0.2857, 0.2153, 0.1254], ["N", 0.4173, 0.4323, 0.9916], ["Hf", 0.2057, 0.5556, 0.6328], ["O", 0.1606, 0.8688, 0.0343], ["O", 0.1231, 0.6359, 0.9461], ["O", 0.3713, 0.5597, 0.5304], ["Sc", 0.9288, 0.7367, 0.6179], ["O", 0.9915, 0.9044, 0.5949], ["Hf", 0.2659, 0.5208, 0.9038], ["N", 0.2019, 0.434, 0.7738], ["O", 0.7376, 0.5878, 0.2992], ["Hf", 0.8932, 0.6758, 0.2926], ["N", 0.2623, 0.2076, 0.6809], ["O", 0.896, 0.8515, 0.1845], ["O", 0.8187, 0.2382, 0.9426], ["Hf", 0.7071, 0.2335, 0.0855], ["Hf", 0.9813, 0.9672, 0.769], ["Hf", 0.7259, 0.5229, 0.6611], ["Hf", 0.7032, 0.5896, 0.1167], ["O", 0.3863, 0.1703, 0.8762], ["O", 0.2087, 0.4544, 0.0835], ["O", 0.8844, 0.5883, 0.1291], ["Hf", 0.0493, 0.544, 0.0778], ["N", 0.7044, 0.4458, 0.0133], ["Hf", 0.1745, 0.6721, 0.3654], ["Hf", 0.4548, 0.6132, 0.6705], ["O", 0.5977, 0.6041, 0.7865], ["O", 0.6573, 0.9306, 0.1799], ["O", 0.673, 0.0788, 0.9815], ["O", 0.4018, 0.1192, 0.3508], ["O", 0.1464, 0.1804, 0.9037], ["O", 0.0781, 0.3269, 0.5709], ["O", 0.0349, 0.1227, 0.6721], ["O", 0.4694, 0.4183, 0.7342], ["Hf", 0.0658, 0.3842, 0.3932], ["Hf", 0.1284, 0.2654, 0.0669], ["O", 0.9379, 0.0228, 0.3602], ["O", 0.7828, 0.4003, 0.55], ["O", 0.2192, 0.7783, 0.5007], ["O", 0.8203, 0.0955, 0.1681], ["O", 0.7522, 0.7089, 0.62], ["Sc", 0.9048, 0.2573, 0.5985], ["O", 0.5823, 0.2687, 0.9327], ["Hf", 0.0144, 0.9539, 0.0917], ["Sc", 0.4934, 0.549, 0.3831], ["O", 0.9295, 0.5165, 0.3845], ["O", 0.0619, 0.6379, 0.6546], ["Sc", 0.7049, 0.1771, 0.8289], ["O", 0.7029, 0.3749, 0.7757], ["O", 0.1456, 0.9286, 0.7981], ["O", 0.8867, 0.8161, 0.7752], ["O", 0.1812, 0.2383, 0.3728], ["Hf", 0.7471, 0.7234, 0.8281], ["O", 0.3633, 0.0021, 0.6518], ["N", 0.9214, 0.2747, 0.4139], ["Hf", 0.2689, 0.0589, 0.8103], ["N", 0.4899, 0.8653, 0.3985], ["Hf", 0.5108, 0.9949, 0.2706], ["O", 0.6576, 0.0699, 0.3815], ["O", 0.3295, 0.6842, 0.0262], ["O", 0.152, 0.8603, 0.271], ["O", 0.9367, 0.3304, 0.7541], ["O", 0.0708, 0.6328, 0.2289], ["Hf", 0.3762, 0.5383, 0.149], ["Hf", 0.4287, 0.2522, 0.6995], ["Hf", 0.4914, 0.2744, 0.338], ["Hf", 0.8543, 0.4118, 0.8924], ["O", 0.7677, 0.8043, 0.3876], ["Hf", 0.6226, 0.7864, 0.5095], ["N", 0.838, 0.5649, 0.785], ["O", 0.6575, 0.8926, 0.8462], ["O", 0.0372, 0.3501, 0.2089], ["O", 0.593, 0.5991, 0.5256], ["O", 0.637, 0.9392, 0.5982], ["Sc", 0.245, 0.1023, 0.2728], ["Hf", 0.7849, 0.4151, 0.3701], ["O", 0.1653, 0.515, 0.4519], ["N", 0.4754, 0.7891, 0.6337], ["Hf", 0.3561, 0.8817, 0.5241], ["N", 0.3024, 0.6447, 0.7658], ["O", 0.5058, 0.2318, 0.5302]]}, "run_times": ["r²SCAN and HSE06 on the channel's crystal in our DFT code (4 atoms): 11 s on 16 vCPUs (Intel Xeon).", "melt, quench and vibrations of the glass with PET-MAD, 6 runs (109 atoms): 2,616 to 2,756 s each on 4 vCPUs (AMD EPYC).", "r²SCAN relaxation of the glass in our DFT code, 6 runs (109 atoms): 191 to 831 s each on 16 vCPUs (AMD EPYC, Intel Xeon).", "levels of the glass in our DFT code, once with HSE06 and twice with dielectric-dependent PBE0, 6 runs (109 atoms): 595 to 1,064 s each on 16 vCPUs (AMD EPYC, Intel Xeon).", "melt and quench of the insulator on the channel with PET-MAD, 10 runs (285 atoms): 974 to 1,470 s each on 16 vCPUs (AMD EPYC, Intel Xeon).", "r²SCAN relaxation of the stack in our DFT code, 10 runs (375 atoms): 334 to 789 s each on 16 vCPUs (AMD EPYC, Intel Xeon)."]}